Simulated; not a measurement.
{"formula": "NaNi4(CO3)3(OH)3·3H2O", "space_group": "P6_3", "property": "refractive index and optical absorption", "method": {"name": "r²SCAN+U+rVV10 by independent particles, moved to HSE06's gap, without excitons, local fields, phonons or spin–orbit coupling", "program": "dft", "known_error": "We have no test on magnets, and in our tests on 54 other crystals with direct gaps over 1.2 eV, it missed the refractive index measured below the gap by 3% on average."}, "notes": ["In a magnet one shift for all transitions is crude, and those within an ion's own shell, which colour many such crystals, are missing.", "The onsets share the error of HSE06's gap. In our tests on 44 magnetic insulators of 3d metals, HSE06 missed the measured gap, mostly an edge of absorption, by 0.7 eV on average, and was usually too wide.", "Coordinates of k are in the reciprocal axes of the conventional cell.", "The remaining notes are on the crystal's structure and ground state.", "In our tests on oxides of divalent Mn or Ni, the gap in r²SCAN with a U was mostly too narrow, by up to 1.8 eV.", "r²SCAN+U+rVV10 can choose the wrong magnetic order, or give one to a crystal that really has none."], "values": {"refractive_index_at_long_wavelengths": 1.67, "electronic_permittivity": 2.79, "refractive_index_at_589_nm": 1.69, "refractive_index_at_589_nm_by_polarisation": {"across c": 1.68, "along c": 1.71}, "birefringence_at_long_wavelengths": 0.03, "birefringence_at_589_nm": 0.033, "abbe_number": 50, "onset_of_direct_absorption_at_1_per_μm_eV": 5.4, "onset_above_band_gap_eV": 0.0, "onset_of_direct_absorption_at_10_per_μm_eV": 5.76, "direct_absorption_at_589_nm_per_μm": 0, "efficiency_of_an_ideal_solar_cell_0.5_μm_thick_by_direct_absorption_percent": 0.0}, "measured": ["Measured: refractive index 1.65 (kambaldaite, at 589 nm, in the basal plane).", "Measured: refractive index 1.69 (kambaldaite, at 589 nm, along c)."], "structure": {"cell": {"a": 10.271, "c": 6.052}, "sites": [["Na", "2a", 0, 0, -0.0029], ["Ni", "2b", "1/3", "2/3", 0.2364], ["Ni", "6c", 0.0024, 0.4878, 0.1247], ["H", "6c", 0.0283, 0.2396, 0.2193], ["H", "6c", 0.083, 0.8048, 0.2434], ["H", "6c", 0.1628, 0.4437, 0.4415], ["C", "6c", 0.2175, 0.7816, 0.8669], ["O", "6c", 0.086, 0.4217, 0.8662], ["O", "6c", 0.0923, 0.1965, 0.2492], ["O", "6c", 0.139, 0.5187, 0.3892], ["O", "6c", 0.1369, 0.7343, 0.6934], ["O", "6c", 0.1823, 0.702, 0.0453]], "relaxed_in": "r²SCAN+U+rVV10 (U = 2.4 eV on Ni)", "starting_structure": "a measured one from the Crystallography Open Database"}, "ground_state": {"method": "r²SCAN+U+rVV10", "program": "dft", "energy_above_hull_meV_per_atom": 6, "magnetic_order": "antiferromagnetic"}, "notes_on_the_results": {"notes": ["Every transition is moved up by 1.28 eV, which makes the least direct gap 5.40 eV, as in HSE06. That is also its band gap, to within 0.02 eV.", "The transition across r²SCAN+U+rVV10's least direct gap, at a point near k = (0.33, 0.33, 0.13), is weak: its Kane energy 2|p|²/m is 0.03 eV, as a mean over polarisations (0.02 across c and 0.06 along c). That is summed over the 2 transitions within about 0.03 eV of the lowest. The first transition at that point whose mean Kane energy is 1 eV or more lies 2.72 eV higher.", "Up to 12 eV, the mean ε₂, smoothed by 0.1 eV, has a peak of 2.2 at 8.8 eV."]}, "run_times": {"this_property": ["HSE06 single point with band energies (64 atoms, 12 k-points, bands at 4 k-points, spin-polarised): 2.2 min on 32 vCPUs (AMD EPYC).", "r²SCAN+U+rVV10 single point with independent-particle optics (64 atoms, 96 k-points, 375 bands, k·p interpolation between the k-points, spin-polarised): 3.1 min on 16 vCPUs (AMD EPYC).", "r²SCAN+U+rVV10 single point with independent-particle optics (64 atoms, 96 k-points, 1 k-point for the optics, 133 empty bands, spin-polarised): 4.7 min on 16 vCPUs (AMD EPYC).", "Together these used 3.3 vCPU-hours."]}}